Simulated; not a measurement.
{"formula": "CsClF4", "space_group": "I4/mcm", "property": "electric field gradients and quadrupole couplings", "method": {"name": "r²SCAN", "program": "dft", "known_error": "In our tests on 74 crystals, 83 quadrupole couplings of various elements lay typically 10% from the measured ones, and within 25% four times in five, though small ones can be far off."}, "notes": ["The gradients are for atoms at rest. Vzz is the tensor's principal value of largest size. A coupling is the size of eQVzz/h, for the isotope's tabulated quadrupole moment Q (Stone, IAEA, INDC(NDS)-0833, 2021).", "The remaining notes are on the crystal's structure and ground state.", "The gap of a halide in r²SCAN is typically 25 to 35% too narrow, by our tests."], "values": {"sites": {"Cs": {"Vzz_1e21_V_per_m2": 0.83, "asymmetry": 0.0, "isotope": "133Cs", "quadrupole_coupling_size_MHz": 0.069, "highest_NQR_line_MHz": 0.015}, "Cl": {"Vzz_1e21_V_per_m2": -75.6, "asymmetry": 0.0, "Vzz_axis": "at right angles to c", "isotope": "35Cl", "quadrupole_coupling_size_MHz": 149, "highest_NQR_line_MHz": 74.7}, "F": {"Vzz_1e21_V_per_m2": 23.7, "asymmetry": 0.08}}}, "structure": {"cell": {"a": 6.665, "c": 11.638}, "sites": [["Cs", "4a", 0, 0, 0.25], ["Cl", "4d", 0, 0.5, 0], ["F", "16l", 0.1364, 0.6364, 0.1102]], "relaxed_in": "r²SCAN", "starting_structure": "a calculated one, made by putting other elements into a structure from the Materials Project or the Crystallography Open Database and relaxing it with the learned potential PET-OMat"}, "ground_state": {"method": "r²SCAN", "program": "dft", "energy_above_hull_meV_per_atom": 15, "magnetic_order": "none"}, "notes_on_the_results": {"notes": ["Among the atoms of Cl, Vzz lies along 2 different directions.", "By Löwdin's projections, Cl's p orbital along the axis of Vzz holds 1.99 electrons, and the two across it 0.90 each on average. These counts move charge from anions to cations, so they compare only between sites with like neighbours, and to about 0.03 electron. In our tests such counts followed large changes of a gradient, but not always those of about 10%.", "The remaining notes are on the crystal's structure and ground state.", "The crystal lies 15 meV per atom above another structure of this formula, one from Alexandria in space group C2/c."]}, "run_times": {"this_property": ["r²SCAN single point with electric field gradients (12 atoms, 144 k-points): 13 s on 4 vCPUs (Intel Xeon).", "r²SCAN single point (12 atoms, 144 k-points): 16 s on 4 vCPUs (Intel Xeon).", "Together these used 1.9 vCPU-minutes."]}}